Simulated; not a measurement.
{"formula": "CaCr2Al9", "space_group": "P6/mmm", "property": "magnetic ground state among collinear orders", "method": {"name": "r²SCAN", "program": "dft", "known_error": "On metals of V to Ni other than oxides and halides in our tests, it told rightly whether a magnet has a net moment or is an antiferromagnet in 82 of 96, made strong magnets' net moments 14% too large on average, and gave moments to 13 of 22 that have no magnetic order. Its competing phases and elements may have used any of our builds. Put on one zero, their energies agreed within 0.13 meV per atom in nine of ten, but about one magnetic run in fifty ended in another state."}, "notes": ["The moments are spins alone, and a site's is that within a sphere whose radius is about 0.4 of its atom's shortest bond.", "r²SCAN puts the magnetic metals Cr, Fe and Co too low in energy beside many of their compounds, so one that has been made can seem unstable, most of all where that element is among its competing phases.", "Plain r²SCAN's moments in the antiferromagnetic metals that we tested were about right where the measured ones are large, but 1 to 2 μB too high where those are about 2 μB or less. Plain r²SCAN also gives moments, small or large, to many metals that have no magnetic order."], "caution": "Some of these results are doubtful; see the notes after them.", "values": {"magnetic_order": "antiferromagnetic", "kind_of_order_is_decided_in_this_method": true, "net_moment_μB_per_formula_unit": 0.0, "site_moments_μB": {"Cr": [2.26, -2.26]}, "list_of_orders": [{"order": "parallel spins (1.8 μB on Cr)", "energy_meV_per_magnetic_atom": 0}, {"order": "the ground state's order (spins opposed in half of the Cr–Cr pairs at 3.02 Å and all at 5.04 Å)", "energy_meV_per_magnetic_atom": 1.1}, {"order": "spins opposed in none of the Cr–Cr pairs at 3.02 Å and 1/3 at 5.04 Å", "energy_meV_per_magnetic_atom": 5.8}, {"order": "spins opposed in all of the Cr–Cr pairs at 3.02 Å and none at 5.04 Å", "energy_meV_per_magnetic_atom": 12.1}]}, "structure": {"cell": {"a": 8.796, "c": 2.989}, "sites": [["Ca", "1a", 0, 0, 0], ["Cr", "2c", "1/3", "2/3", 0], ["Al", "3f", 0.5, 0, 0], ["Al", "6m", 0.1879, 0.3758, 0.5]], "relaxed_in": "r²SCAN", "starting_structure": "a calculated one from the Alexandria database"}, "ground_state": {"method": "r²SCAN", "program": "dft", "energy_above_hull_meV_per_atom": 130}, "notes_on_the_results": {"notes": ["By their coarse meshes of k-points, the list's energies can be several meV off.", "Spins are opposed in half of the Cr–Cr pairs at 2.99 Å.", "This is the lowest state found from 17 collinear starts. The list's distances and energies, per Cr, are from rougher runs with fewer k-points, on the structure relaxed from parallel spins. With the two compared states relaxed and with the full k-points, this state lies 15.3 meV per Cr below parallel spins. The list leaves out further states, from +27 up.", "In its magnetic order, a distortion shifts atoms by up to 0.02 Å, which is averaged out in the structure that is given."]}}